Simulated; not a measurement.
{"formula": "Mg(HF)2(AsF6)2", "space_group": "P-1", "property": "relaxed structure and formation energy", "method": {"name": "r²SCAN+rVV10", "program": "dft", "known_error": "On molecular and organic crystals with hydrogen in our tests, none with a Hubbard U, it put 14 formation energies 0.1 eV per atom below their measured enthalpies, and made volumes 5% too small, on average. Its competing phases and elements may have used any of our builds. Put on one zero, their energies agreed within 0.13 meV per atom in nine of ten, but about one magnetic run in fifty ended in another state."}, "notes": ["The hull is built from a list of measured and predicted phases of these elements, in the same method. Most of those were relaxed by a learned potential and then loosely by DFT, which in a few left the potential's cell as it was.", "A label such as F1 counts that element's sites, in the structure's order.", "Our list of phases has no other structure of this formula, so none was compared.", "The gap of a halide in r²SCAN+rVV10 is typically 25 to 35% too narrow, by our tests."], "values": {"formation_energy_eV_per_atom": -2.424, "energy_above_hull_meV_per_atom": 7, "cohesive_energy_eV_per_atom": 3.74, "band_gap_eV": 6.32, "gap_is_direct": false, "least_direct_gap_eV": 6.34, "density_g_per_cm3": 3.28, "volume_Å3_per_atom": 11.78, "magnetic_order": "none", "dimensions_of_bonding": 1, "is_polar": false, "nearest_neighbours_Å": {"H–F": 0.96, "As–F": 1.69, "Mg–F": 1.98}, "neighbours": {"Mg": "6 F (2 at 1.98, 2 at 2.00 and 2 at 2.03 Å) [MgF₆ octahedron, angles 87 to 93°]", "As": "6 F at 1.69 to 1.82 Å [AsF₆ octahedron, angles 84 to 96°]", "H": "1 F at 0.96 Å, facing 1 F at 1.53 Å (F–H···F 171°)", "F1, F6 and F7": "1 As at 1.69 to 1.70 Å", "F2": "1 H at 0.96 Å and 1 Mg at 1.98 Å", "F3": "1 H at 1.53 Å (bonded to another atom) and 1 As at 1.77 Å", "F4 and F5": "1 As at 1.80 to 1.82 Å and 1 Mg at 2.00 to 2.03 Å"}, "lowest_mixture_of_other_formulas": [{"formula": "Mg(AsF6)2", "space_group": "P-1", "share_of_atoms": 0.789, "formation_energy_eV_per_atom": -2.632, "structure_is_by_analogy": true}, {"formula": "HF", "space_group": "Cmc2_1", "share_of_atoms": 0.21, "formation_energy_eV_per_atom": -1.678, "structure_is_from": "our own calculations"}], "energy_above_that_mixture_meV_per_atom": 7}, "structure": {"cell": {"a": 4.603, "b": 6.684, "c": 7.45, "alpha": 88.23, "beta": 88.49, "gamma": 77.62}, "sites": [["Mg", "1a", 0, 0, 0], ["As", "2i", 0.4148, 0.269, 0.2756], ["H", "2i", 0.0169, 0.3537, 0.837], ["F", "2i", 0.1666, 0.3075, 0.449], ["F", "2i", 0.1103, 0.2104, 0.8356], ["F", "2i", 0.1555, 0.4275, 0.133], ["F", "2i", 0.2572, 0.0635, 0.199], ["F", "2i", 0.3467, 0.7837, 0.9228], ["F", "2i", 0.3238, 0.8988, 0.6082], ["F", "2i", 0.4343, 0.5249, 0.6876]], "relaxed_in": "r²SCAN+rVV10", "before_relaxation": {"source": "a guess, made by putting other elements into another crystal's structure, and relaxing or resizing it with learned potentials", "space_group": "P-1", "cell": {"a": 4.675, "b": 6.82, "c": 7.99, "alpha": 87.81, "beta": 83.53, "gamma": 77.93}, "sites": [["Mg", "1a", 0, 0, 0], ["As", "2i", 0.3827, 0.2637, 0.2594], ["H", "2i", 0.0211, 0.3521, 0.8487], ["F", "2i", 0.1152, 0.2978, 0.4235], ["F", "2i", 0.1177, 0.2137, 0.8465], ["F", "2i", 0.1543, 0.4271, 0.1285], ["F", "2i", 0.2278, 0.0683, 0.1804], ["F", "2i", 0.3552, 0.7857, 0.9282], ["F", "2i", 0.3815, 0.9119, 0.6395], ["F", "2i", 0.4641, 0.5416, 0.6946]]}}, "notes_on_the_results": {"notes": ["DFT reaches this structure both by itself and after a learned potential has taken the relaxation's first steps. No distortion of lower symmetry was looked for, except any that an order of spins or orbitals brings, so the crystal may be unstable against one.", "Through its 6 F, Mg shares corners with 4 As. Through its 6 F, As shares corners with 2 Mg.", "The strongest bonds, judged by their lengths, form chains, and the shortest contact between those is H–F at 1.53 Å. Between atoms other than H it is F–F at 2.48 Å.", "The formation energy is relative to hcp Mg, grey As, H₂ molecules and F₂ molecules.", "No moments survive from a start with parallel spins.", "The band gap is indirect, from a point near k = (0.22, 0.07, −0.29) to Γ. The least direct gap lies at Γ. Here k is in the reciprocal axes of the conventional cell."]}, "run_times": {"relaxation_and_ground_state": ["The learned potential PET-MAD, first guess at the structure, which DFT may not use (19 atoms): 16 s on 4 vCPUs (AMD EPYC).", "r²SCAN+rVV10 single point, 2 runs (19 atoms, 40 k-points, spin-polarised): 12 to 13 s each on 16 vCPUs (Intel Xeon).", "r²SCAN+rVV10 relaxation, 4 runs (19 atoms): from 12 s (32 k-points, 2 steps) to 16 s (192 k-points, 2 steps) on 16 vCPUs (Intel Xeon), summing to 58 s.", "r²SCAN+rVV10 single point with band energies, 2 runs (19 atoms, 40 k-points): 7 s (bands at 22 k-points) and 15 s (bands at 153 k-points) on 16 vCPUs (Intel Xeon).", "Together these used 29 vCPU-minutes."]}}